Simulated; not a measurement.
{"molecule": "PMe2(tBu)", "what": "The cross section and rate for the ionisation of (tert-butyl)dimethylphosphine by electrons, with its polarisability, in the gas", "formula": "C6H15P", "ligands": {"Me": "methyl", "tBu": "tert-butyl"}, "about": "Each species is calculated as one molecule in vacuum, in its lowest form found. Molecules are chosen to fill series, and some have never been made.", "series": ["The ions of MMe2(tBu), in the gas", "The ions of P(tBu)X2, in the gas", "The ions of PMe2X, in the gas"], "method": {"structure": "The lowest form found of the neutral, a singlet, from starts that the learned potential OrbMol-v2 proposed. It was relaxed in ωB97X-D3(BJ), in PySCF.", "cross_section": "The binary-encounter-Bethe (BEB) model of Kim and Rudd (Phys. Rev. A 50, 3954), a formula with no fitted constant, on the binding and kinetic energies of Hartree–Fock orbitals from PySCF 2.15.1. Those are in def2-TZVP. The level with the largest share (96%) of the orbital that ωB97X-D3(BJ)'s ion lacks is moved to ωB97M-V's vertical ionisation energy, as is any that lies above that, and the others keep Hartree–Fock's energies, which are often too deep. The rates depend strongly on those levels, so they're rougher than the peak. It's the total over all the ions that a collision gives, but leaves out excitation followed by autoionisation. Orbitals of like energies are listed together. Atoms beyond Ne have that basis uncontracted, and SBKJC core potentials, after Huo and Kim (Chem. Phys. Lett. 319, 576). Ionisation from those cores is left out.", "on_G₀W₀'s_levels": "The same sum, on ωB97X-D3(BJ)'s orbitals in that basis, with their binding energies from PySCF's G₀W₀ (density-fitted, by analytic continuation), and with no level moved. Each estimates a band of the photoelectron spectrum, without spin–orbit coupling, though beyond about 20 eV a real band often breaks up into satellites. Levels that DFT puts deeper than 40 eV only keep DFT's energies, and are marked so. A level's make-up is Löwdin's, in the free atoms' orbitals.", "dipole_and_polarisability": "ωB97M-V without its VV10 term, in PySCF, with all electrons in x2c-TZVPPall and diffuse functions. The polarisability is the electronic part alone, from the dipole in small static fields."}, "checks_against_measurements": ["On 13 measured peak cross sections of main-group molecules (etchants, CO2 and halides of Si, Ga, Ge and Sn), BEB on Hartree–Fock's levels is off by a mean of 1.54 Å² (20.6%), and it misses the limits that were set beforehand (20% in values, 50% in their differences, and 85% of those with the right sign). Its mean signed error is -9.8%, and its largest is 3.71 Å². Its differences between related molecules are 38% off, and 10 of the 11 that are clearly not zero have the right sign. On those 13, BEB on G₀W₀'s levels is off by 22.7%, and misses the limits too. On 7 more (alcohols, oxides of nitrogen and C2H2), which are too few to judge, the two are off by 12.5% and 20.6%, or 16.1% and 19.5% with a rough value for SiMe4.", "The rates, and the cross sections away from the peak, aren't checked.", "On 240 measured photoelectron bands up to 20 eV, of 50 small closed-shell molecules with no metal (matched in order), G₀W₀ is off by a mean of 0.24 eV (1.6%) and at most 1.0 eV, which passes the limit of 3% that was set beforehand. On 58 measured first bands of closed shells, many with heavy atoms, G₀W₀ is off by a mean of 0.15 eV (1.3%) and at most 0.5 eV, which passes the limit of 3% that was set beforehand. Radicals' aren't checked.", "On 16 measured polarisabilities (of hydrides, halides, three metallocenes and OsO4), ωB97M-V is off by a mean of 0.31 Å³ (3.6%), which passes the limit of 6% that was set beforehand, as do its trends. It had no case like this one, so this counts as unchecked."], "vertical_ionisation_energy_eV": {"ωB97M-V": 8.21, "PBE0-D3(BJ)": 8.02, "r²SCAN-D4": 7.96, "B2GP-PLYP-D3(BJ)": 8.13, "CCSD(T)": 8.28}, "Hartree–Fock_orbitals_[binding_eV,kinetic_eV,electrons]": [[8.7, 20.4, 2, "moved to the ionisation energy"], [11.2, 30.9, 2], [12.1, 32.0, 2], [12.9, 32.1, 4], [13.9, 28.7, 2], [14.4, 27.8, 4], [14.7, 27.0, 2], [15.1, 25.5, 4], [16.0, 23.3, 2], [16.3, 25.5, 4], [16.8, 22.0, 2], [18.7, 28.0, 2], [21.5, 28.1, 2], [25.3, 34.2, 6], [26.9, 28.4, 2], [29.8, 32.2, 2], [305.3, 435.9, 12]], "BEB_cross_section_Å²": {"10 eV": 0.501, "12 eV": 1.1, "15 eV": 2.72, "20 eV": 7.19, "30 eV": 13.8, "50 eV": 19.1, "70 eV": 20.1, "100 eV": 19.4, "200 eV": 15.1, "500 eV": 8.74, "1000 eV": 5.27}, "its_peak": {"eV": 72, "Å²": 20.1}, "BEB_rate_coefficient_for_Maxwellian_electrons_m³_per_s": {"kT = 2 eV": {"value": 6.6e-16, "with_the_methods'_highest_and_lowest_ionisation_energies": [6.4e-16, 7.5e-16]}, "kT = 3 eV": {"value": 4.5e-15, "with_the_methods'_highest_and_lowest_ionisation_energies": [4.4e-15, 4.8e-15]}, "kT = 5 eV": {"value": 2.7e-14, "with_the_methods'_highest_and_lowest_ionisation_energies": [2.7e-14, 2.8e-14]}, "kT = 10 eV": {"value": 1.4e-13, "with_the_methods'_highest_and_lowest_ionisation_energies": [1.4e-13, 1.4e-13]}}, "on_G₀W₀'s_levels": {"G₀W₀_levels_[binding_eV,kinetic_eV,electrons,make-up]": [[8.4, 21.3, 2, "65% P 3p"], [10.5, 31.4, 2, "56% C 2p, 20% P 3p"], [11.3, 33.2, 2, "70% C 2p"], [12.0, 32.5, 4, "68% C 2p, 25% H 1s"], [13.1, 29.4, 2, "57% C 2p, 41% H 1s"], [13.5, 28.5, 4, "61% C 2p, 37% H 1s"], [13.8, 27.6, 2, "61% C 2p, 37% H 1s"], [14.2, 25.9, 4, "58% C 2p, 34% H 1s"], [14.9, 23.5, 2, "59% C 2p, 33% H 1s"], [15.2, 26.0, 4, "67% C 2p, 27% H 1s"], [15.6, 22.2, 2, "60% C 2p, 24% H 1s"], [16.9, 29.9, 2, "49% C 2p, 21% H 1s"], [19.1, 28.0, 2, "35% C 2p, 24% C 2s"], [22.3, 35.0, 6, "49% C 2s, 35% H 1s"], [23.4, 28.7, 2, "46% C 2s, 27% H 1s"], [25.5, 32.3, 2, "61% C 2s"], [279.4, 435.5, 12, "99% C 1s", "DFT's"]], "BEB_cross_section_Å²": {"10 eV": 0.414, "12 eV": 1.15, "15 eV": 3.4, "20 eV": 8.67, "30 eV": 16.1, "50 eV": 21.6, "70 eV": 22.5, "100 eV": 21.5, "200 eV": 16.6, "500 eV": 9.54, "1000 eV": 5.73}, "its_peak": {"eV": 69, "Å²": 22.5}, "BEB_rate_coefficient_for_Maxwellian_electrons_m³_per_s": {"kT = 2 eV": 7e-16, "kT = 3 eV": 5.1e-15, "kT = 5 eV": 3.2e-14, "kT = 10 eV": 1.6e-13}, "agreement": "Its first level, at 8.40 eV, is 2% above ωB97M-V's vertical ionisation energy. Its peak is 12% above that on Hartree–Fock's levels, and its rate at kT = 3 eV is 15% above theirs."}, "in_ωB97M-V": {"dipole_moment_D": 1.19, "mean_polarisability_Å³": 15.5}, "atoms_in_ωB97X-D3(BJ)_Å": "P 0.000 0.000 0.000; C -1.520 -0.019 -1.037; H -2.447 -0.130 -0.453; H -1.464 -0.824 -1.784; H -1.568 0.934 -1.585; C -0.495 1.306 1.198; H -0.495 2.271 0.669; H 0.242 1.378 2.011; H -1.495 1.146 1.629; C 1.014 -1.575 1.999; C -0.159 -1.570 1.006; C 0.010 -2.742 0.028; C -1.480 -1.717 1.767; H 1.035 -2.526 2.559; H 1.978 -1.464 1.477; H 0.929 -0.760 2.734; H 0.936 -2.640 -0.561; H 0.061 -3.696 0.581; H -0.835 -2.812 -0.675; H -1.619 -0.915 2.508; H -2.348 -1.715 1.091; H -1.494 -2.676 2.315", "run_times": ["ωB97X-D3(BJ) relaxations of a neutral species, with its vibrations, and its single points in four functionals and with spin–orbit coupling, and its ions at that structure, its Hartree–Fock orbitals and its dipole in small fields, in PySCF (22 atoms): 783 s on 8 vCPUs (Intel Xeon).", "ωB97X-D3(BJ) single points of a neutral and its cation, with the neutral's Hartree–Fock orbitals and G0W0 levels, in PySCF (22 atoms): 368 s on 8 vCPUs (AMD EPYC)."]}